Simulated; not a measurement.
{"formula": "Si", "space_group": "Fd-3m", "property": "the elastic constants, and the bulk, shear and Young's moduli", "method": {"name": "small strains, starting from the crystal as relaxed in BEEF-vdW", "program": "VASP 6.6.1", "run_in": "BEEF-vdW", "as_run": ["VASP strained the relaxed crystal, in BEEF-vdW."], "in_general": "The cell is strained slightly along each independent direction, its atoms are relaxed, and the elastic constants are read from the stresses, in the ground state's own method and magnetic order. The moduli are Hill's means for a dense polycrystal at 0 K. They say how a perfect crystal gives at first, and nothing of when it yields or breaks. Our DFT code, VASP or ABINIT gives the forces and stresses, and our own scripts fit the constants to them. Outside our DFT code they also relax the atoms, and they correct VASP's stress for its cutoff."}, "notes": ["VASP strained the relaxed crystal, in BEEF-vdW."], "structure": {"origin_choice": 2, "cell": {"a": 5.46}, "sites": [["Si", "8a", 0.125, 0.125, 0.125]], "relaxed_in": "BEEF-vdW", "starting_structure": "a measured one from the Crystallography Open Database"}, "values": {"bulk_modulus_in_GPa": 91, "shear_modulus_in_GPa": 65, "Young's_modulus_in_GPa": 158}, "notes_on_the_results": {"notes": ["Elastic constants in GPa (atoms relaxed under strains of about 1%): C₁₁ = 157, C₁₂ = 57.1, C₄₄ = 77.8.", "A polycrystal, by Hill's mean: bulk modulus 90.5 GPa, shear modulus 65.2 GPa, Young's modulus 158 GPa, Poisson's ratio 0.21."]}, "run_times": {"this_calculation": ["The learned potential PET-OMat, finite-difference Hessian to precondition DFT's relaxation, 2 runs (2 atoms): 8 to 9 s each on 4 vCPUs (AMD EPYC).", "VASP, BEEF-vdW relaxation in a fixed cell for the elastic constants, 2 runs (2 atoms, 11×11×11 k-mesh, 2 steps): 33 to 35 s each on 16 vCPUs (AMD EPYC).", "Together these used 19 vCPU-minutes."]}}